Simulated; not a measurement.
{"formula": "NaLiY2F8", "space_group": "Cmcm", "property": "Seebeck coefficient against doping and temperature", "of": {"carriers": "electrons"}, "method": {"name": "Boltzmann equation at a constant relaxation time, on r²SCAN's bands with spin–orbit coupling", "program": "The DFT code and BoltzTraP2 26.3.1", "known_error": "In our only tests with gaps over 1 eV in r²SCAN, on three oxides and TiCoSb, whose gaps reach 2.2 eV, it fell short of all 14 measured coefficients, typically by a third."}, "notes": ["BoltzTraP2 interpolated the bands from 67 k-points that symmetry leaves distinct, and misses further points near the edges by about 2 meV.", "Each mass is that of one parabolic band with as many electrons and the same conductivity or Seebeck coefficient.", "The values without an axis are for grains of all orientations side by side.", "While one sign of carrier conducts, the coefficient depends on how the relaxation time changes with energy, and not on its length. The second set of values has scattering in proportion to the density of states, which in doped crystals missed measurements by more, nearly always falling short, and sometimes had the wrong sign.", "The highest power factor is sought among the dopings of 10¹⁷ to 10²¹ per cm³ that give the coefficient the carriers' own sign, and leave the Fermi level within 0.5 eV of the gap.", "Doping only moves the Fermi level in the static crystal's bands, which is crude at 10²¹ per cm³. Phonon drag and polarons are left out, and whether the crystal can be so doped or so heated isn't calculated.", "The remaining notes are on the crystal's structure and ground state.", "The gap of a halide in r²SCAN is typically 25 to 35% too narrow, by our tests."], "structure": {"cell": {"a": 10.447, "b": 8.275, "c": 7.017}, "sites": [["Na", "4c", 0, 0.3388, 0.25], ["Li", "4a", 0, 0, 0], ["Y", "8g", 0.1864, 0.7358, 0.25], ["F", "4c", 0, 0.6067, 0.25], ["F", "4c", 0, 0.913, 0.25], ["F", "8g", 0.2175, 0.4712, 0.25], ["F", "16h", 0.1371, 0.1996, 0.0514]], "relaxed_in": "r²SCAN", "starting_structure": "a measured one from the Crystallography Open Database"}, "values": {"net_doping_per_cm3": [1e+18, 1e+19, 1e+20, 1e+21], "seebeck_coefficient_microvolt_per_K": {"300 K": [-439, -246, -87, -17], "600 K": [-529, -333, -151, -44], "900 K": [-585, -388, -200, -72]}, "seebeck_coefficient_with_scattering_by_density_of_states_microvolt_per_K": {"300 K": [-389, -200, -57, 30], "600 K": [-478, -283, -108, 26], "900 K": [-529, -332, -146, 9]}, "seebeck_coefficient_by_axis_microvolt_per_K": {"a": {"300 K": [-439, -246, -88, -9], "600 K": [-530, -333, -151, -26], "900 K": [-582, -385, -196, -49]}, "b": {"300 K": [-439, -246, -88, -32], "600 K": [-531, -334, -154, -74], "900 K": [-594, -397, -211, -107]}, "c": {"300 K": [-439, -245, -87, -6], "600 K": [-528, -331, -149, -22], "900 K": [-579, -382, -192, -46]}}, "conductivity_over_relaxation_time_1e18_per_ohm_m_s": {"300 K": [0.042, 0.42, 4.0, 26], "600 K": [0.04, 0.4, 3.9, 24], "900 K": [0.037, 0.37, 3.5, 21]}, "conductivity_over_relaxation_time_by_axis_1e18_per_ohm_m_s": {"a": {"300 K": [0.039, 0.39, 3.7, 24], "600 K": [0.037, 0.37, 3.6, 21], "900 K": [0.034, 0.34, 3.2, 18]}, "b": {"300 K": [0.042, 0.42, 4.0, 31], "600 K": [0.04, 0.4, 3.9, 29], "900 K": [0.037, 0.37, 3.6, 26]}, "c": {"300 K": [0.046, 0.45, 4.3, 25], "600 K": [0.043, 0.43, 4.1, 22], "900 K": [0.039, 0.39, 3.7, 19]}}, "fermi_level_above_the_conduction_band_bottom_eV": {"300 K": [-0.07, 0.0, 0.11, 0.46], "600 K": [-0.19, -0.07, 0.09, 0.42], "900 K": [-0.34, -0.16, 0.05, 0.37]}, "conductivity_mass_in_electron_masses": {"300 K": [0.67, 0.67, 0.7, 1.1], "600 K": [0.7, 0.7, 0.73, 1.2], "900 K": [0.77, 0.77, 0.81, 1.3]}, "seebeck_mass_in_electron_masses": {"300 K": [0.66, 0.66, 0.66, 0.57], "600 K": [0.66, 0.66, 0.67, 0.74], "900 K": [0.68, 0.68, 0.69, 0.83]}, "highest_power_factor_over_relaxation_time_1e10_W_per_m_K2_s": {"300 K": 3.3, "600 K": 8.9, "900 K": 15}, "doping_at_that_power_factor_per_cm3": {"300 K": 4e+19, "600 K": 1e+20, "900 K": 2e+20}, "seebeck_coefficient_at_that_power_factor_microvolt_per_K": {"300 K": -137, "600 K": -141, "900 K": -148}, "gap_of_these_bands_eV": 8.22}, "ground_state": {"method": "r²SCAN", "program": "dft", "energy_above_hull_meV_per_atom": 15, "magnetic_order": "none"}, "notes_on_the_results": {"notes": ["The bands have a gap of 8.22 eV, against a gap of 8.23 eV without spin–orbit coupling.", "Within 0.3 eV of their bottom, the conduction bands have minima at Γ (one valley)."]}, "run_times": {"this_property": ["r²SCAN+SOC single point with band energies, 3 runs (24 atoms, 36 k-points): from 13 s (bands at 4 k-points) to 41 s (bands at 59 k-points) on 16 vCPUs (AMD EPYC), summing to 79 s.", "BoltzTraP2, band interpolation and Boltzmann transport (24 atoms, 31 bands, 67 irreducible k-points): 11 s on 4 vCPUs (AMD EPYC).", "BoltzTraP2, band interpolation and search for valleys (24 atoms, 31 bands, 67 irreducible k-points): 4 s on 4 vCPUs (AMD EPYC).", "Together these used 22 vCPU-minutes."]}}